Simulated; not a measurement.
{"film": "amorphous In–Ga–Zn oxide (In:Ga:Zn = 2:3:1)", "defect": "two H in an oxygen vacancy", "series": "Pairs of H in oxygen vacancies in amorphous In–Ga–Zn oxide (In:Ga:Zn = 2:3:1), from site to site", "method": "Plane-wave PAW DFT in our DFT code, at the one k-point (¼, ¼, ¼) and at the film's own fixed lattice. r²SCAN found the structures, with the middle of a smooth cutoff at 330 eV in the searches and then at 540 eV. HSE06, DD-PBE0 and HISS are single points at those structures, at 510 eV. DD-PBE0 has 1/ε∞ = 0.282 of exact exchange, by the film's calculated ε∞, and HISS is a double range-separated hybrid. An even number of electrons was relaxed without spin, and then tested for a lower magnetic state in r²SCAN, but in the hybrids only at saddles with a narrow gap. \"HSE06, relaxed\" is no single point, but has each structure converged again in HSE06. At each charge DFT relaxed starting structures about the site, and for a full shell that stayed there a learned potential proposed more. The lowest form at the site was taken, which needn't be the lowest in the cell. Where hops were searched, it then settled, step by step, into any lower minimum that it reaches with its electrons kept, either over less than 0.2 eV or, if that minimum is no hop away, by a way no higher than its lowest hop. Values are for the settled form unless they say otherwise. At charge 0 only forms with both H on metals were searched, and others may lie lower. At +2, which was searched less widely, the pair is H₂, or one H on metal with a hydroxyl near it. A formation energy has the Fermi level at the conduction edge, counts O from ½O₂ and H from ½H₂ at rest, and has Kumagai and Oba's correction for a charge's images. A level (q/q′) is the Fermi level at which those charges tie. Levels are counted from the same method's conduction edge in the perfect cell, with its atoms at rest, so a negative one is in the gap and a positive one in the band. That edge is at Γ, from a 2×2×2 mesh. Electrons that spread over more than a quarter of the atoms are the band's, and give no value. Atoms' shares and charges, lengths and harmonic wavenumbers are r²SCAN's. A free energy adds the ideal gas and three modes for each atom that comes or goes, and no other change in the film's vibrations or edges. To see whether the glass itself had relaxed, each full shell's form was undone, with any missing O put back in the best of up to 25 holes. A form one hop away wasn't, and may include such a gain. It's the end of one of the lowest few hops, and others may end lower. In, Ga and Zn count as bonded to O within 2.65, 2.35 and 2.5 Å, and to H within 2.45, 2.2 and 2.25. A bond to O is broken or made if it passes that by 0.15 Å on both sides. Coordinates are in Å from the O, the vacant site, the H or the middle of two H.", "film's_making": "The film is modelled by 8 cubic, periodic and stoichiometric cells of 174 atoms, with no surface and no hydrogen of their own. A learned potential cooled each from a melt, at 10 K/ps from 1,900 to 700 K, at no pressure. r²SCAN relaxed the cells to zero pressure, though a cube keeps a shear stress of about 1 GPa, and aged them: it put a vacancy (neutral, and +2) or a proton at each O, or a hydride beside each metal atom, relaxed, undid that and relaxed again, and kept any form that was over 0.04 eV lower with no O–O or metal–metal bond. A wider search can still find lower ones. A sputtered or ALD film isn't made so, and its structure may differ.", "known_errors": "At 34 sites r²SCAN's search was repeated with twice the effort and another seed. Of their 60 forms, 49 kept their energy within 0.05 eV. Seven came out lower, by up to 0.4 eV (about 30% of r²SCAN's gap), and four higher, by up to 0.75. Forms in five compositions were relaxed again in cells eight times as large, in r²SCAN at the lower cutoff and with no new search. Some bare vacancies then gave their electrons to the band, and fell by 0.4 to 1.5 eV (30% of r²SCAN's gap or more), so the small cell can hold forms that a film wouldn't. They were all three neutral ones whose filled level lay within 0.3 eV of the conduction edge, three of 13 from there to 0.7, and seven of nine at +1 within 0.6, but none of 13 deeper forms. With electrons kept at the defect, 39 levels moved by 0.05 eV (root mean square; 4% of that gap), and 81 formation energies by 0.06, but 20 others, in which more than five atoms move over 0.5 Å, by 0.18 (15%). At the same structures, 16 r²SCAN levels differed in VASP by 0.04 eV, and 40 formation energies by 0.07 (root mean squares; 3 and 5% of the gap). From each method's conduction edge, 29 levels lay on average 0.57 eV higher in r²SCAN than in the RPA with G₀W₀'s edge, and 0.40 higher in HSE06 (19 and 14% of G₀W₀'s gap). DD-PBE0's and HISS's differed from the RPA's by 2 and 5% of it (root mean squares), though their gaps are 17% wider.", "lab_check": "We found no measured thermodynamic level or formation energy of this defect in an amorphous film, so those and their trends with composition are unchecked. HSE06's gap of amorphous InGaZnO₄ is 21% under measured ones, and DD-PBE0's and HISS's are 8 to 9% over.", "cell": {"atoms": "In24 Ga36 Zn12 O102", "side_Å": 13.13, "film's_density_g/cm³": 5.81}, "site": "cell 6, site 72 (InGa2), an O that was chosen at random, apart from its cell's others", "that_O_in_the_perfect_film": {"its_metals_(and_how_many_O_each_has)": "Ga at 1.84 Å (4 O), Ga at 1.85 Å (4 O), In at 2.16 Å (6 O)", "Bader_charge_e": -1.31, "electron's_potential_energy_over_the_mean_at_O_eV": -0.36, "atoms_within_3.5_Å_xyz": "O 0.00 0.00 0.00; Ga -1.21 -0.96 1.01; Ga -0.35 0.70 -1.68; In 1.91 -0.85 0.55; O 0.31 -1.68 1.94; O -0.97 2.40 -1.35; O 1.14 0.63 -2.74; O -2.26 -2.04 -0.04; O 2.35 -1.32 -1.44; O -1.84 -0.07 -2.48; O -2.48 -0.27 2.17; O 3.26 0.84 0.24; Ga -3.06 -0.83 -1.26"}, "cell's_gap_eV": {"r²SCAN": 1.62, "HSE06": 2.73, "DD-PBE0": 3.75, "HISS": 3.71, "HSE06, relaxed": 2.79}, "calculated_static_permittivity_in_the_correction": 12.9, "charges": [{"charge": "+2", "starting_structures": "31, of which 1 went to another place or bonding", "hydrogen_is": "one H on metal and a hydroxyl", "hydrogen": [{"nearest_O_Å": 2.531, "its_metals": "Ga at 1.59 Å (3 O)", "other_H_Å": 3.967, "Bader_charge_e": -0.42}, {"nearest_O_Å": 0.99, "next_O_Å": 1.73, "between_those_O_Å": 2.67, "nearest_O's_metals": "Ga at 1.89 Å (4 O), In at 2.14 Å (4 O)", "other_H_Å": 3.967, "Bader_charge_e": 0.63}], "from_the_chosen_site_Å": 1.72, "film's_change": {"furthest_move": "Ga by 0.64 Å", "move_over_0.5_Å": "2 Ga and 2 O", "bonds_broken": "3 In–O and 1 Ga–O", "bonds_made": "2 In–O and 1 Ga–O"}, "atoms_within_3.5_Å_xyz": "O 1.72 -0.37 -0.29; H -0.70 1.27 1.36; H 0.70 -1.27 -1.36; O 0.89 1.88 -1.16; In 1.58 0.21 1.78; Ga -0.87 2.16 -0.99; Ga -1.63 0.25 2.15; O -2.30 1.05 -1.29; O 0.46 -1.81 -2.15; Ga 2.24 0.60 -1.84; O -2.65 -0.90 1.15; O -0.06 -0.49 3.07; Ga -3.47 0.32 -0.04", "H's_wavenumbers_cm⁻¹": [3225, 1762, 1162, 879, 725, 544], "formation_energy_eV": {"r²SCAN": 3.15, "HSE06": 3.34, "DD-PBE0": 4.22, "HISS": 4.28, "HSE06, relaxed": 3.39}, "of_which_the_images'_correction_in_r²SCAN_eV": 0.38, "to_add_for_a_free_energy_eV": {"for its O, against 0.2 bar of O₂": {"100 °C": -0.4}, "for its H, against 0.05 bar of H₂": {"100 °C": 0.74}, "note": "Those two gases can't be in equilibrium together. In H₂, water sets a far lower potential for O, which wasn't calculated."}}, {"charge": "+1", "starting_structures": "2, of which 1 trapped their charge elsewhere in the film and 1 gave electrons to the conduction band", "no_form": "r²SCAN found none here, and the hybrids weren't tried."}, {"charge": "0", "starting_structures": "39", "hydrogen_is": "two H on metals", "hydrogen": [{"nearest_O_Å": 2.49, "its_metals": "In at 1.83 Å (5 O), In at 2.10 Å (5 O)", "other_H_Å": 2.475, "Bader_charge_e": -0.4}, {"nearest_O_Å": 2.539, "its_metals": "Ga at 1.61 Å (3 O), In at 2.32 Å (5 O)", "other_H_Å": 2.475, "Bader_charge_e": -0.47}], "from_the_chosen_site_Å": 0.84, "film's_change": {"furthest_move": "O by 0.76 Å", "move_over_0.5_Å": "1 O and 1 Ga", "bonds_broken": "1 In–O", "bonds_made": "2 Ga–O"}, "atoms_within_3.5_Å_xyz": "H 0.68 0.72 0.74; H -0.68 -0.72 -0.74; In 1.43 -1.14 0.13; Ga -0.90 0.15 -2.07; O -0.15 -2.00 1.39; O -1.49 1.83 -1.59; O 2.85 0.41 -0.43; Ga -1.98 -1.99 0.86; In 2.11 1.32 1.72; O 1.68 -1.86 -1.83; O 1.05 2.77 -1.15; O 0.60 0.14 -3.15; O -0.26 0.58 3.15; O 1.98 -0.77 2.43; Ga 0.20 -1.24 3.23", "H's_wavenumbers_cm⁻¹": [1738, 1414, 868, 766, 658, 627], "formation_energy_eV": {"r²SCAN": 4.44, "HSE06": 4.36, "DD-PBE0": 4.38, "HISS": 4.63, "HSE06, relaxed": 4.36}, "a_lower_form_one_hop_away": {"hop": "from two H on metals to H₂", "barrier_in_r²SCAN_eV": 1.08, "formation_energy_eV": {"r²SCAN": 4.34, "HSE06": 4.26, "DD-PBE0": 4.33, "HISS": 4.66, "HSE06, relaxed": 4.26}}, "to_add_for_a_free_energy_eV": {"for its O, against 0.2 bar of O₂": {"100 °C": -0.4}, "for its H, against 0.05 bar of H₂": {"100 °C": 0.61}, "note": "Those two gases can't be in equilibrium together. In H₂, water sets a far lower potential for O, which wasn't calculated."}}], "level_(+2/0)_from_the_conduction_edge_eV": {"r²SCAN": 0.65, "HSE06": 0.51, "DD-PBE0": 0.08, "HISS": 0.18, "HSE06, relaxed": 0.48}, "that_level_with_the_lower_forms_one_hop_away_eV": {"r²SCAN": 0.6, "HSE06": 0.46, "DD-PBE0": 0.05, "HISS": 0.19, "HSE06, relaxed": 0.43}, "stable_charge_at_the_conduction_edge,_before_any_hop": {"r²SCAN": "+2", "HSE06": "+2", "DD-PBE0": "+2", "HISS": "+2", "HSE06, relaxed": "+2"}, "those_methods_agree_on_it": true, "formation_energy_of_this_site's_vacancy_with_no_H,_before_any_settling_elsewhere,_by_charge_eV": {"+2": {"r²SCAN": 4.37, "HSE06": 4.56, "DD-PBE0": 5.48, "HISS": 5.63, "HSE06, relaxed": 4.63}, "0": {"r²SCAN": 4.28, "HSE06": 4.13, "DD-PBE0": 4.22, "HISS": 4.62, "HSE06, relaxed": 4.13}}, "energy_of_filling_it_from_H₂,_for_each_H,_with_electrons_at_the_conduction_edge_eV": {"from charge 0 to 0": {"r²SCAN": 0.08, "HSE06": 0.11, "DD-PBE0": 0.08, "HISS": 0.01, "HSE06, relaxed": 0.11}, "from charge +2 to 0": {"r²SCAN": 0.03, "HSE06": -0.1, "DD-PBE0": -0.55, "HISS": -0.5, "HSE06, relaxed": -0.14}}, "note_on_the_runs": "A run of rough relaxations has up to four, with the time of all and the steps of the longest.", "run_times": ["rough r²SCAN relaxations of a search, in our DFT code, 29 runs (174 to 175 atoms): 66 to 1,510 s each on 4 vCPUs (AMD EPYC, Intel Xeon).", "relaxations with a learned potential, and not DFT, 2 runs (175 atoms): 7 s each on one shared H100.", "r²SCAN relaxation and single point, in our DFT code, 3 runs (174 to 175 atoms): 164 to 585 s each on 8 vCPUs (AMD EPYC, Intel Xeon).", "single points in HSE06, DD-PBE0, HISS, with the search for lower states, in our DFT code, 3 runs (174 to 175 atoms): 45 to 64 s each on one H100.", "HSE06 relaxation and single point, in our DFT code, 3 runs (174 to 175 atoms): 27 to 45 s each on one H100.", "r²SCAN force constants by finite differences, in our DFT code, 3 runs (174 to 175 atoms): 220 to 1,345 s each on 8 vCPUs (AMD EPYC, Intel Xeon).", "the molecule O₂ in each method, in our DFT code (2 atoms): 42 s on one H200.", "the molecule H₂ in each method, in our DFT code (2 atoms): 59 s on one H200.", "single points in r²SCAN, HSE06, DD-PBE0, HISS, with the search for lower states, in our DFT code (174 atoms): 141 s on one H100.", "single points in HSE06, with the search for lower states, in our DFT code (174 atoms): 43 s on one H100."]}